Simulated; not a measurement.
{"formula": "CoNb3(PO4)6", "space_group": "P1", "property": "relaxed structure and formation energy", "method": {"name": "r²SCAN+U (U = 2.3 eV on Co)", "program": "dft", "known_error": "On oxides and halides with a U in our tests, it missed measured formation enthalpies by 0.03 eV per atom and volumes by 1% on average. Its competing phases and elements may have used any of our builds. Put on one zero, their energies agreed within 0.13 meV per atom in nine of ten, but about one magnetic run in fifty ended in another state."}, "notes": ["The hull is built from a list of measured and predicted phases of these elements, in the same method. Most of those were relaxed by a learned potential and then loosely by DFT, which in a few left the potential's cell as it was.", "The energies of the metals with a U, and of O₂, F₂ and Cl₂, each have a shift that is fitted to measured formation enthalpies.", "A label such as Nb1 counts that element's sites, in the structure's order.", "The formation energy is relative to Co's fitted energy, bcc Nb, black P (measured enthalpies usually start from red P or else from white P, which lies higher) and O₂'s fitted energy.", "Our list of phases has no other structure of this formula, so none was compared.", "The relaxed crystal is itself among the listed phases, one from the Materials Project.", "In our tests on oxides, the gap in r²SCAN with a U missed measured ones by 0.5 eV on average, and was about as often too wide as too narrow.", "r²SCAN+U can choose the wrong magnetic order, or give one to a crystal that really has none.", "With a U, an order of the d orbitals can distort a crystal far more than it really does."], "caution": "Some of these results are doubtful; see the notes after them.", "structure": {"cell": {"a": 8.62, "b": 8.632, "c": 8.903, "alpha": 90.33, "beta": 118.66, "gamma": 119.93}, "sites": [["Co", "1a", 0, 0, 0], ["Nb", "1a", 0.4298, 0.7163, 0.1456], ["Nb", "1a", 0.4351, 0.2202, 0.6516], ["Nb", "1a", 0.997, 0.4997, 0.4963], ["P", "1a", 0.2044, 0.8268, 0.3141], ["P", "1a", 0.2121, 0.8936, 0.8268], ["P", "1a", 0.4897, 0.3826, 0.315], ["P", "1a", 0.5047, 0.6178, 0.8232], ["P", "1a", 0.9333, 0.3204, 0.8233], ["P", "1a", 0.9349, 0.1098, 0.3149], ["O", "1a", 0.0443, 0.8379, 0.1519], ["O", "1a", 0.056, 0.9021, 0.8519], ["O", "1a", 0.0824, 0.6455, 0.3529], ["O", "1a", 0.0871, 0.7288, 0.6565], ["O", "1a", 0.1221, 0.505, 0.9841], ["O", "1a", 0.1327, 0.145, 0.4898], ["O", "1a", 0.291, 0.5653, 0.6533], ["O", "1a", 0.3141, 0.2084, 0.1553], ["O", "1a", 0.3459, 0.994, 0.4876], ["O", "1a", 0.3525, 0.0752, 0.7979], ["O", "1a", 0.3621, 0.8114, 0.2877], ["O", "1a", 0.3684, 0.8689, 0.9885], ["O", "1a", 0.4772, 0.5546, 0.287], ["O", "1a", 0.4844, 0.6237, 0.9858], ["O", "1a", 0.4994, 0.3605, 0.4902], ["O", "1a", 0.5178, 0.4477, 0.7981], ["O", "1a", 0.6883, 0.7976, 0.8437], ["O", "1a", 0.7088, 0.4416, 0.3507], ["O", "1a", 0.7253, 0.2842, 0.798], ["O", "1a", 0.735, 0.9271, 0.2876], ["O", "1a", 0.9121, 0.2715, 0.3461], ["O", "1a", 0.9237, 0.3603, 0.6515], ["O", "1a", 0.9473, 0.1567, 0.8458], ["O", "1a", 0.9495, 0.1034, 0.154]], "relaxed_in": "r²SCAN+U (U = 2.3 eV on Co)", "before_relaxation": {"source": "a calculated one from the Materials Project", "space_group": "R3", "cell": {"a": 8.706, "c": 22.086}, "sites": [["Co", "3a", 0, 0, 0], ["Nb", "3a", 0, 0, 0.2171], ["Nb", "3a", 0, 0, 0.4974], ["Nb", "3a", 0, 0, 0.7157], ["P", "9b", 0.0019, 0.2773, 0.1034], ["P", "9b", 0.0129, 0.7165, 0.6075], ["O", "9b", 0.0266, 0.8268, 0.2658], ["O", "9b", 0.0273, 0.8281, 0.5506], ["O", "9b", 0.0307, 0.2017, 0.765], ["O", "9b", 0.0336, 0.2007, 0.0465], ["O", "9b", 0.1603, 0.6913, 0.3293], ["O", "9b", 0.1632, 0.4666, 0.1132], ["O", "9b", 0.1641, 0.4716, 0.8283], ["O", "9b", 0.1747, 0.697, 0.6125]]}}, "values": {"formation_energy_eV_per_atom": -2.574, "energy_above_hull_meV_per_atom": 0, "band_gap_eV": 1.93, "gap_is_direct": true, "least_direct_gap_eV": 1.93, "density_g_per_cm3": 3.16, "volume_Å3_per_atom": 14.03, "magnetic_order": "ferromagnetic", "kind_of_order_is_decided_in_this_method": false, "net_moment_μB_per_formula_unit": 4.0, "dimensions_of_bonding": 3, "is_polar": true, "nearest_neighbours_Å": {"P–O": 1.48, "Co–O": 1.92, "Nb–O": 1.94}, "neighbours": {"Co": "6 O at 1.92 to 2.00 Å [CoO₆ octahedron]", "Nb1, Nb2 and Nb3": "6 O at 1.94 to 2.00 Å [NbO₆ octahedron, angles 87 to 94°]", "P1, P2, P3, P4, P5 and P6": "4 O at 1.48 to 1.55 Å", "O1, O2, O8, O17, O23 and O24": "1 P at 1.48 to 1.50 Å and 1 Co at 1.92 to 2.00 Å (P–O–Co 145 to 150°)", "O3, O4, O5, O6, O7, O9, O10, O11, O12, O13, O14, O15, O16, O18, O19, O20, O21 and O22": "1 P at 1.53 to 1.55 Å and 1 Nb at 1.94 to 2.00 Å (P–O–Nb 151 to 161°)"}, "lowest_mixture_of_other_formulas": [{"formula": "CoNb2(P2O7)3", "space_group": "P2_1/c", "share_of_atoms": 0.441, "formation_energy_eV_per_atom": -2.521, "structure_is_from": "the Materials Project"}, {"formula": "NbO(PO4)", "space_group": "P2_1/c", "share_of_atoms": 0.412, "formation_energy_eV_per_atom": -2.8, "structure_is_from": "the Materials Project"}, {"formula": "CoP2O6", "space_group": "C2/c", "share_of_atoms": 0.132, "formation_energy_eV_per_atom": -2.231, "structure_is_from": "the Materials Project"}, {"formula": "O2", "share_of_atoms": 0.015}], "energy_above_that_mixture_meV_per_atom": -14}, "notes_on_the_results": {"notes": ["DFT reaches this structure both by itself and after a learned potential has taken the relaxation's first steps. No distortion of lower symmetry was looked for, except any that an order of spins or orbitals brings, so the crystal may be unstable against one.", "Another state ties with parallel spins, which are shown by convention.", "The crystal's structure is within 0.1 Å of space group R3.", "The crystal's relaxation began in space group R3 with 34 atoms in the primitive cell, and didn't keep that symmetry.", "Through its 6 O, Co shares corners with 6 P. Through its 6 O, each Nb shares corners with 6 P. Through its 4 O, each P shares corners with 1 Co and 3 Nb.", "The magnetic order is undecided, since the lowest states are too close to rank with confidence. The spins lie 8.6 Å or more apart and hardly couple, so they would be paramagnetic at all but the lowest temperatures.", "Occupations of the d shells' natural orbitals, out of 1 for each spin, with U = 2.3 eV on Co: Co, majority 1.00 × 3, 0.99 × 2 and minority 1.00, 0.29, 0.20, 0.13 × 2.", "The electrons with a U may settle in several states, and this is the lowest that a search found in this cell. The orbitals with a U have less symmetry than the starting structure, and the atoms were free to follow.", "The band gap is direct, at Γ. Both edges of the gap belong to the minority spin. The valence bands are as high at a point near k = (0, 0.33, −0.33), to within 0.01 eV. Here k is in the reciprocal axes of the conventional cell."]}, "run_times": {"relaxation_and_ground_state": ["The learned potential PET-OMat, first guess at the structure, which DFT may not use (34 atoms): 15 s on 4 vCPUs (AMD EPYC).", "r²SCAN+U single point, 23 runs: from 13 s (34 atoms, 25 k-points, spin-polarised) to 74 s (68 atoms, 12 k-points, spin-polarised, light settings) on 16 vCPUs (AMD EPYC), summing to 13 min.", "r²SCAN+U search for the lowest filling of the orbitals, 5 runs (34 atoms, spin-polarised, light settings): from 2.2 min (8 k-points) to 5.8 min (9 k-points) on 4 vCPUs (AMD EPYC), summing to 23 min.", "r²SCAN+U relaxation, 9 runs: from 41 s (34 atoms, 108 k-points, 2 steps) to 5.4 min (34 atoms, 3×3×3 k-mesh, spin-polarised, 17 steps) on 16 vCPUs (AMD EPYC), summing to 21 min.", "r²SCAN+U single point with band energies, 2 runs (34 atoms, 108 k-points, spin-polarised): 96 s (bands at 22 k-points) and 2.8 min (bands at 122 k-points) on 16 vCPUs (AMD EPYC).", "Together these used 12 vCPU-hours."]}}